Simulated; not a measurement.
{"material": "ZrSi on c-BN(001)", "family": "contacts to nitride semiconductors", "design": {"semiconductor": "c-BN", "face": "(001)", "contact": "ZrSi"}, "name": "ZrSi on c-BN(001)", "semiconductor": "c-BN", "semiconductor_face": "(001)", "contact": "ZrSi", "contact_structure": "FeB type", "contact_space_group": "Pnma", "spin": "none, so any magnetic order is left out", "terminating_element": null, "segregated_element": null, "method": "Periodic cells of alternating semiconductor and contact, each with two interfaces and its own orientation of the contact, which takes the strain. The learned potential PET-MAD chose each cell's endings and arrangement. Our DFT code then relaxed all but the semiconductor's middle in r²SCAN (PAW, 480 eV). A barrier joins r²SCAN's Fermi level to the bulk's HSE06 band edges through the electrostatic potential in that middle, with spin–orbit coupling in the valence edge. It and the interface energy are means of the cell's two interfaces. The interface energy is against the bulk semiconductor and the strained contact, whose strain energy is the learned potential's, at the chemical potentials given, which are in the middle of any range that is left free, and against the pure element for any added atoms. That with no reservoir has each cell at the potentials that favour it least, of those that the two crystals allow. A relaxation has settled once its forces are under 0.12 eV/Å and the next step promises under 0.03 eV, or once they are under 0.35 eV/Å and two steps have gained under 0.03 eV.", "check_against_measurements": {"summary": "This method failed its comparison with measurements on such contacts. Against published electron barriers of 13 contacts on GaN and AlN, it was 1.16 eV off (root mean square), though studies of n-type and p-type layers differ by more than that among themselves. Within one study, the difference between two contacts was 1.00 eV off, which is worse than the 0.42 eV of predicting none. AlGaN₂, BN, most compounds and interface energies are unchecked. That comparison came before the search was made to favour stoichiometric faces, and a rerun of most of its cases was still worse than predicting none. The calculated gaps of GaN and AlN are 3.15 and 5.61 eV, against a measured 3.43 (Liu et al., MRS Proceedings) and 6.02 (Physical Review B 82, 075208, 2010). So these values are this method's, and aren't known to be a real contact's.", "properties": {}}, "notes": ["with one cell, the barrier is that of the arrangement found, and another search could give a different one", "every interface is clean and at 0 K; the search lets the outer 3 to 4 Å of each crystal mix, which for a reactive metal can take up most or all of the contact, as that may be only 11 Å thick", "the search is short and can miss the lowest arrangement, and the barriers have no image lowering or band bending", "the k-mesh is shifted to leave out the zone's centre, so states at a band's very edge aren't sampled; a negative barrier means that the Fermi level lies in the band, and its size is rough", "VASP supplied the band edges' small steps from the k-mesh to the true extrema, and the spin–orbit shift", "in choosing the cells, any more or less N than a stoichiometric face has was priced at whichever end of the semiconductor's range of chemical potentials favours it least"], "electron_barrier_eV": 3.22, "hole_barrier_eV": 2.56, "hse06_band_gap_eV": 5.78, "interface_energy_J_per_m2": 3.0, "interface_energy_with_no_reservoir_J_per_m2": 4.35, "values_are": "means over the cells", "cells_without_a_result": 0, "barrier_standard_error_eV": 0.27, "barrier_standard_error_is": "from the 0.27 eV by which such a contact's cells usually scatter", "chemical_potentials_against_the_elements_eV": {"B": -1.32, "N": -1.32, "Zr": -0.99, "Si": -0.99}, "cells": [{"contact_face": "(100)", "contact_strains_percent": [1.0, -3.9], "area_angstrom2": 39.2, "formula": "B55N57Si16Zr20", "electron_barrier_eV": 3.22, "hole_barrier_eV": 2.56, "interface_energy_J_per_m2": 3.0, "rough_electron_barriers_at_the_semiconductors_upper_and_lower_faces_from_the_field_in_its_middle_eV": [3.29, 3.15], "k_mesh": [6, 4, 1], "largest_force_eV_per_angstrom": 0.349, "relaxation_settled": true, "thickest_mixed_layer_angstrom": 0.0, "contact_atoms": 36, "contact_atoms_over_3.6_angstrom_from_the_semiconductors": 24, "structure_from_the_learned_potential": {"lattice_angstrom": [[5.11, 0.0, 0.0], [0.0, 7.665, 0.0], [1.124, -1.908, 33.656]], "species": ["Si", "Si", "Si", "Si", "Zr", "Zr", "Zr", "Zr", "N", "N", "B", "N", "N", "B", "B", "B", "B", "B", "B", "N", "N", "N", "N", "N", "N", "B", "B", "B", "B", "B", "B", "N", "N", "N", "N", "N", "N", "B", "B", "B", "B", "B", "B", "N", "N", "N", "N", "N", "N", "B", "B", "B", "B", "B", "B", "N", "N", "N", "N", "N", "N", "B", "B", "B", "B", "B", "B", "N", "N", "N", "N", "N", "N", "B", "B", "B", "B", "B", "B", "N", "N", "N", "N", "N", "N", "B", "B", "B", "B", "B", "B", "N", "N", "N", "N", "N", "N", "B", "B", "B", "B", "B", "B", "N", "N", "N", "N", "N", "N", "B", "B", "B", "B", "B", "B", "N", "N", "N", "N", "N", "Zr", "Zr", "Zr", "Zr", "Si", "Si", "Si", "Si", "Zr", "Zr", "Zr", "Zr", "Si", "Si", "Si", "Si", "Zr", "Zr", "Zr", "Zr", "Si", "Si", "Si", "Si", "Zr", "Zr", "Zr", "Zr"], "cartesian_positions_angstrom": [[3.754, 4.619, -11.779], [3.741, 0.744, -11.782], [0.108, 2.667, -11.477], [0.087, 6.494, -11.204], [2.61, 2.706, -10.212], [2.57, 6.587, -9.97], [0.131, 4.301, -9.432], [0.068, 0.993, -9.369], [3.881, 2.618, -8.264], [1.281, 2.653, -8.255], [3.83, 5.696, -8.192], [1.323, 7.467, -8.122], [3.846, 7.287, -8.079], [2.576, 2.59, -7.381], [0.018, 2.582, -7.327], [2.551, 7.609, -7.245], [0.065, 7.517, -7.213], [2.741, 5.183, -7.042], [4.913, 5.145, -7.031], [2.577, 1.284, -6.402], [0.013, 1.249, -6.377], [2.551, 3.854, -6.361], [5.115, 3.834, -6.319], [0.028, 6.371, -6.198], [2.522, 6.401, -6.21], [3.84, 1.28, -5.459], [1.298, 1.282, -5.458], [1.289, 3.834, -5.413], [3.83, 3.815, -5.401], [3.821, 6.397, -5.329], [1.289, 6.387, -5.323], [1.282, 2.553, -4.546], [3.835, 2.548, -4.537], [3.828, 0.016, -4.507], [1.286, 0.021, -4.5], [3.832, 5.093, -4.501], [1.281, 5.096, -4.483], [2.557, 0.01, -3.596], [2.557, 2.552, -3.626], [2.561, 5.103, -3.586], [5.114, 0.012, -3.605], [5.116, 2.553, -3.626], [5.109, 5.102, -3.588], [2.555, 1.278, -2.71], [2.555, 3.832, -2.71], [2.555, 6.387, -2.71], [5.11, 1.278, -2.71], [5.11, 3.832, -2.71], [5.11, 6.387, -2.71], [3.832, 6.387, -1.807], [3.832, 1.278, -1.807], [3.832, 3.832, -1.807], [1.278, 6.387, -1.807], [1.278, 1.278, -1.807], [1.278, 3.832, -1.807], [3.832, 7.665, -0.903], [3.832, 2.555, -0.903], [3.832, 5.11, -0.903], [1.278, 7.665, -0.903], [1.278, 2.555, -0.903], [1.278, 5.11, -0.903], [0.0, 5.11, 0.0], [0.0, 0.0, 0.0], [0.0, 2.555, 0.0], [2.555, 5.11, 0.0], [2.555, 0.0, 0.0], [2.555, 2.555, 0.0], [0.0, 6.387, 0.903], [0.0, 1.278, 0.903], [0.0, 3.832, 0.903], [2.555, 6.387, 0.903], [2.555, 1.278, 0.903], [2.555, 3.832, 0.903], [1.278, 3.832, 1.807], [1.278, 6.387, 1.807], [1.278, 1.278, 1.807], [3.832, 3.832, 1.807], [3.832, 6.387, 1.807], [3.832, 1.278, 1.807], [1.278, 5.11, 2.71], [1.278, 7.665, 2.71], [1.278, 2.555, 2.71], [3.832, 5.11, 2.71], [3.832, 7.665, 2.71], [3.832, 2.555, 2.71], [2.556, 2.556, 3.606], [2.557, 5.112, 3.602], [2.558, -0.001, 3.605], [0.0, 2.55, 3.609], [-0.001, 5.108, 3.603], [-0.001, 0.006, 3.604], [2.549, 3.84, 4.51], [5.1, 3.831, 4.512], [5.108, 6.393, 4.509], [2.555, 6.39, 4.514], [2.56, 1.271, 4.515], [0.0, 1.271, 4.523], [1.272, 6.381, 5.388], [1.269, 3.836, 5.392], [3.826, 3.844, 5.402], [3.837, 6.373, 5.404], [1.289, 1.281, 5.403], [3.831, 1.27, 5.415], [1.28, 2.547, 6.294], [1.257, 5.13, 6.302], [3.819, 2.544, 6.308], [3.827, 5.118, 6.317], [1.304, 7.664, 6.326], [3.842, 7.663, 6.344], [2.547, 2.703, 7.131], [2.553, 7.45, 7.141], [2.5, 5.099, 7.213], [-0.006, 2.569, 7.234], [0.023, 5.12, 7.257], [0.071, 0.004, 7.282], [0.009, 3.826, 8.074], [2.488, 3.797, 8.081], [0.06, 1.332, 8.104], [2.522, 6.392, 8.193], [5.105, 6.408, 8.214], [3.71, 0.408, 9.249], [3.789, 4.861, 9.32], [1.162, 2.738, 9.62], [1.171, 6.516, 10.135], [3.776, 2.645, 11.045], [3.777, 6.526, 11.406], [2.288, 0.823, 11.651], [2.303, 4.542, 11.666], [4.961, 0.824, 12.724], [4.96, 4.532, 12.71], [2.362, 6.513, 13.718], [2.404, 2.678, 13.694], [4.88, 6.512, 14.691], [4.895, 2.68, 14.726], [1.185, 0.767, 15.277], [1.184, 4.593, 15.272], [3.683, 0.761, 16.277], [3.685, 4.6, 16.271], [1.127, 6.514, 17.261], [1.132, 2.679, 17.27], [3.742, 6.51, 18.268], [3.742, 2.686, 18.267], [2.332, 0.762, 18.843], [2.337, 4.599, 18.82], [4.929, 0.769, 19.827], [4.955, 4.599, 19.858], [2.404, 6.463, 20.823], [2.415, 2.723, 20.817]]}, "structure_relaxed_in_r2scan": {"lattice_angstrom": [[5.11, 0.0, 0.0], [0.0, 7.665, 0.0], [1.138, -1.902, 33.601]], "species": ["Si", "Si", "Si", "Si", "Zr", "Zr", "Zr", "Zr", "N", "N", "B", "N", "N", "B", "B", "B", "B", "B", "B", "N", "N", "N", "N", "N", "N", "B", "B", "B", "B", "B", "B", "N", "N", "N", "N", "N", "N", "B", "B", "B", "B", "B", "B", "N", "N", "N", "N", "N", "N", "B", "B", "B", "B", "B", "B", "N", "N", "N", "N", "N", "N", "B", "B", "B", "B", "B", "B", "N", "N", "N", "N", "N", "N", "B", "B", "B", "B", "B", "B", "N", "N", "N", "N", "N", "N", "B", "B", "B", "B", "B", "B", "N", "N", "N", "N", "N", "N", "B", "B", "B", "B", "B", "B", "N", "N", "N", "N", "N", "N", "B", "B", "B", "B", "B", "B", "N", "N", "N", "N", "N", "Zr", "Zr", "Zr", "Zr", "Si", "Si", "Si", "Si", "Zr", "Zr", "Zr", "Zr", "Si", "Si", "Si", "Si", "Zr", "Zr", "Zr", "Zr", "Si", "Si", "Si", "Si", "Zr", "Zr", "Zr", "Zr"], "cartesian_positions_angstrom": [[3.705, 4.618, -11.762], [3.682, 0.752, -11.751], [0.063, 2.659, -11.458], [0.04, 6.498, -11.21], [2.618, 2.749, -10.139], [2.548, 6.572, -9.968], [0.135, 4.336, -9.464], [0.048, 1.002, -9.352], [3.868, 2.607, -8.253], [1.27, 2.661, -8.25], [3.836, 5.714, -8.216], [1.318, 7.493, -8.144], [3.83, 7.306, -8.096], [2.572, 2.575, -7.372], [0.006, 2.597, -7.324], [2.543, 7.62, -7.259], [0.048, 7.52, -7.219], [2.744, 5.172, -7.079], [4.873, 5.144, -7.054], [2.578, 1.281, -6.396], [0.014, 1.256, -6.389], [2.542, 3.854, -6.371], [5.088, 3.838, -6.329], [0.017, 6.369, -6.22], [2.524, 6.393, -6.238], [3.844, 1.277, -5.477], [1.296, 1.274, -5.482], [1.268, 3.834, -5.443], [3.818, 3.822, -5.414], [3.821, 6.406, -5.357], [1.276, 6.376, -5.359], [1.279, 2.55, -4.551], [3.83, 2.551, -4.537], [3.836, 0.015, -4.512], [1.281, 0.01, -4.512], [3.834, 5.109, -4.498], [1.282, 5.091, -4.495], [2.556, 0.016, -3.61], [2.55, 2.547, -3.624], [2.558, 5.1, -3.598], [5.116, 0.015, -3.609], [5.114, 2.552, -3.625], [5.113, 5.1, -3.597], [2.555, 1.278, -2.71], [2.555, 3.832, -2.71], [2.555, 6.387, -2.71], [5.11, 1.278, -2.71], [5.11, 3.832, -2.71], [5.11, 6.387, -2.71], [3.832, 6.387, -1.807], [3.832, 1.278, -1.807], [3.832, 3.832, -1.807], [1.278, 6.387, -1.807], [1.278, 1.278, -1.807], [1.278, 3.832, -1.807], [3.832, 7.665, -0.903], [3.832, 2.555, -0.903], [3.832, 5.11, -0.903], [1.278, 7.665, -0.903], [1.278, 2.555, -0.903], [1.278, 5.11, -0.903], [0.0, 5.11, 0.0], [0.0, 0.0, 0.0], [0.0, 2.555, 0.0], [2.555, 5.11, 0.0], [2.555, 0.0, 0.0], [2.555, 2.555, 0.0], [0.0, 6.387, 0.903], [0.0, 1.278, 0.903], [0.0, 3.832, 0.903], [2.555, 6.387, 0.903], [2.555, 1.278, 0.903], [2.555, 3.832, 0.903], [1.278, 3.832, 1.807], [1.278, 6.387, 1.807], [1.278, 1.278, 1.807], [3.832, 3.832, 1.807], [3.832, 6.387, 1.807], [3.832, 1.278, 1.807], [1.278, 5.11, 2.71], [1.278, 7.665, 2.71], [1.278, 2.555, 2.71], [3.832, 5.11, 2.71], [3.832, 7.665, 2.71], [3.832, 2.555, 2.71], [2.554, 2.557, 3.615], [2.557, 5.109, 3.615], [2.558, -0.001, 3.613], [0.001, 2.551, 3.619], [-0.001, 5.108, 3.606], [-0.002, 0.002, 3.616], [2.556, 3.836, 4.522], [5.115, 3.838, 4.518], [5.105, 6.385, 4.516], [2.562, 6.39, 4.515], [2.566, 1.273, 4.517], [0.001, 1.271, 4.526], [1.277, 6.386, 5.404], [1.277, 3.832, 5.421], [3.836, 3.841, 5.424], [3.836, 6.38, 5.425], [1.288, 1.284, 5.418], [3.837, 1.275, 5.435], [1.289, 2.545, 6.304], [1.267, 5.134, 6.31], [3.833, 2.544, 6.326], [3.822, 5.121, 6.328], [1.302, 7.668, 6.337], [3.846, 7.665, 6.344], [2.562, 2.657, 7.157], [2.552, 7.532, 7.166], [2.49, 5.107, 7.232], [-0.002, 2.57, 7.253], [0.029, 5.128, 7.263], [0.067, 0.005, 7.297], [0.007, 3.834, 8.098], [2.496, 3.796, 8.069], [0.07, 1.327, 8.135], [2.524, 6.45, 8.213], [5.091, 6.405, 8.217], [3.724, 0.415, 9.285], [3.791, 4.85, 9.316], [1.206, 2.744, 9.587], [1.186, 6.516, 10.08], [3.72, 2.646, 11.073], [3.746, 6.518, 11.405], [2.234, 0.801, 11.637], [2.263, 4.573, 11.646], [4.903, 0.829, 12.759], [4.917, 4.538, 12.737], [2.345, 6.519, 13.711], [2.37, 2.684, 13.666], [4.852, 6.514, 14.695], [4.858, 2.684, 14.732], [1.18, 0.775, 15.267], [1.179, 4.595, 15.263], [3.675, 0.766, 16.276], [3.677, 4.605, 16.268], [1.116, 6.514, 17.236], [1.129, 2.684, 17.239], [3.732, 6.519, 18.249], [3.737, 2.694, 18.25], [2.3, 0.765, 18.804], [2.306, 4.6, 18.791], [4.899, 0.776, 19.815], [4.921, 4.612, 19.851], [2.361, 6.465, 20.777], [2.376, 2.713, 20.763]]}}], "notes_on_the_results": {"notes": ["the search could add or remove atoms at the chemical potentials given, as if from a reservoir, and the interface energy includes what that gained; had the two crystals been their only source, with pure elements left over, the same cells would give 4.35 J/m², or less if those elements reacted in turn"]}, "run_times": ["structure search with the learned potential PET-MAD, 3 runs (141 to 200 atoms): 868 to 1,487 s each on 16 vCPUs (AMD EPYC).", "r²SCAN relaxation in our DFT code (148 atoms): 203 s on 16 vCPUs (AMD EPYC).", "r²SCAN single point in our DFT code (148 atoms): 248 s on 16 vCPUs (AMD EPYC)."]}